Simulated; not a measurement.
{"formula": "LaVO4", "space_group": "P2_1/c", "property": "point defect", "of": {"defect": "interstitial V"}, "method": {"name": "r²SCAN supercell at one k-point, searched from several starting structures in PBEsol, relaxed in VASP, given its energies by single points in our DFT code, corrected for its size, and set against HSE06's band edges", "program": "VASP 6.6.1 for the supercells' structures, with our DFT code for their energies, our DFT code for the band edges and the permittivity, and pydefect 0.10.1 for the correction", "known_error": "This sort of defect wasn't checked systematically, but donors' levels deeper than 0.1 eV were 0.4 eV from measured ones on average, and anion vacancies' 0.6 eV; formation energies were 0.5 eV off for Schottky and Frenkel pairs, nearly all in halides, and a like calculation of neutral oxygen vacancies was 0.8 eV off. All those tests but the oxygen vacancies' had VASP's energies for the supercells, and not our DFT code's. The cells weren't relaxed again in our DFT code, which would usually change the energies only slightly. A capture's relaxation and emission peak are more sensitive to that."}, "notes": ["Those differ slightly, which adds to the error of any difference between the runs, and can by itself fail a check.", "Charges from +5 to −1 were calculated, in a supercell of 72 atoms whose images lie 9.9 Å apart. There, at one mean-value k-point, away from Γ, VASP relaxed 37 defect structures with PBEsol, and then, with r²SCAN, the best at each charge that the defect held. A relaxation stops, often at its first step in the second functional, once it is predicted to gain under 4 meV more in the first or 8 meV in the second, and that gain is counted. One that runs out of steps may have up to 50 meV left. The size correction (after Kumagai and Oba) uses a static permittivity of 13.4 to 18.7 by axis.", "The remaining notes are on the crystal's structure and ground state.", "A real form can lie above another if it is made at high pressure or temperature. DFT can also misrank two forms, as r²SCAN puts rutile above anatase, and hcp Co above bcc.", "In our tests on thirteen oxides of pentavalent V, the gap in r²SCAN was from 13% narrower than the measured one to 30% wider, and more often wider."], "caution": "Some of these results are doubtful; see the notes after them.", "values": {"host_band_gap_eV": 5.15, "stable_charges": [5, 4, 3, 2, 1, 0, -1], "transition_levels": [{"charges": "+5/+4", "above_valence_band_eV": 1.62, "below_conduction_band_eV": 3.53}, {"charges": "+4/+3", "above_valence_band_eV": 2.22, "below_conduction_band_eV": 2.93}, {"charges": "+3/+2", "above_valence_band_eV": 2.7, "below_conduction_band_eV": 2.45}, {"charges": "+2/+1", "above_valence_band_eV": 3.64, "below_conduction_band_eV": 1.51}, {"charges": "+1/0", "above_valence_band_eV": 4.05, "below_conduction_band_eV": 1.1}, {"charges": "0/-1", "above_valence_band_eV": 4.42, "below_conduction_band_eV": 0.73}], "formation_energy_with_fermi_level_at_valence_band_top_eV": {"+5": -11.23, "+4": -9.62, "+3": -7.4, "+2": -4.7, "+1": -1.06, "0": 2.99, "-1": 7.41}, "formation_energy_with_fermi_level_in_mid_gap_eV": 0.33, "growth_for_these_energies": {"favours_the_defect": "most", "chemical_potentials_from_elements_at_0_K_eV": {"V": -1.8}, "in_equilibrium_with": ["solid LaVO₃", "solid LaV₂O₅ (structure by analogy)"]}, "opposite_growth": {"chemical_potentials_from_elements_at_0_K_eV": {"V": -7.7}, "in_equilibrium_with": ["O₂ gas at 1000 K and 1 bar", "solid La₂O₃ from the Materials Project"], "adds_to_formation_energy_eV": 5.9}, "unpaired_electrons": {"+5": 0, "+4": 1, "+3": 2, "+2": 3, "+1": null, "0": null, "-1": null}, "capture_of_a_carrier": {"charge_before": 2, "captures": "hole", "zero_phonon_line_eV": 2.7, "relaxation_energy_eV": 0.93, "mean_phonon_energy_meV": 60, "huang_rhys_factor": 15.6, "classical_barrier_to_nonradiative_capture_eV": 0.84, "emission_peak_if_radiative_eV": 1.77, "emission_width_at_300_K_eV": 0.61}}, "structure": {"cell": {"a": 6.724, "b": 7.29, "c": 8.4, "beta": 125.73}, "sites": [["La", "4e", 0.1756, 0.1564, 0.2781], ["V", "4e", 0.3138, 0.6649, 0.1988], ["O", "4e", 0.1116, 0.6562, 0.6141], ["O", "4e", 0.1814, 0.0016, 0.7541], ["O", "4e", 0.3424, 0.6054, 0.0181], ["O", "4e", 0.391, 0.2202, 0.1183]], "relaxed_in": "r²SCAN", "starting_structure": "a measured one from the Crystallography Open Database"}, "ground_state": {"method": "r²SCAN", "program": "our DFT code", "energy_above_hull_meV_per_atom": 10, "magnetic_order": "none"}, "notes_on_the_results": {"notes": ["Aligned by the mean electrostatic potential, HSE06's valence-band top lies 0.67 eV below r²SCAN's, and its conduction-band bottom 0.58 eV above r²SCAN's, whose gap is 3.90 eV with the supercell's settings. Unless it is said below, a deep level stays put while those edges move, so its depth changes by that edge's shift.", "The formation energies and levels are from single points in our DFT code with r²SCAN, at the same k-point, on the structures that VASP relaxed: the perfect cell's and the defect's at charges of +5, +4, +3, +2, +1, 0 and −1. The elements' energies are our DFT code's too, as the chemical potentials are. The structures, the spins, the orbitals that decide which states count and the relaxation that follows a capture are VASP's. So are r²SCAN's own gap and band edges above, and the energy by which the perfect crystal traps a carrier, which therefore compares only roughly with the energies here.", "At a charge of +3, with two unpaired electrons and 84% of the atoms' spin on one V, it has 5 O at 1.89 to 2.04 Å, and one O atom has moved 0.9 Å towards it. At a charge of +2, with three unpaired electrons and 82% of the atoms' spin on one V, it has 5 O at 2.02 to 2.10 Å, and one O atom has moved 0.8 Å towards it. At a charge of +4, with one unpaired electron and 81% of the atoms' spin on one V, it has 4 O at 1.67 to 2.01 Å, and 3 O atoms have moved 0.7 to 0.9 Å off their sites. At a charge of +1, with two unpaired electrons and 56% of the atoms' spin on one V, it has 6 O at 2.02 to 2.15 Å. At a charge of +5, it has 4 O at 1.65 to 1.92 Å, and 3 O atoms have moved 0.8 to 0.9 Å off their sites.", "From its element at 0 K, whatever else that would form, it costs 1.80 eV less.", "At a charge of +2 the defect can capture a hole from the valence-band top, which frees 2.70 eV. The atoms then move, by 2.4 amu^½ Å in mass-weighted distance, and give 0.93 eV to phonons, so the emission peaks at 1.77 eV. Of that relaxation, 0.34 eV is the correction for the cell's size, mostly for the ions' polarisation beyond it. The motion and its forces are only those within the cell. By the forces that set off that motion, the phonons' mean energy is 60 meV, and so the Huang–Rhys factor is 16. That makes the band 0.55 eV wide at half its height in the cold, and 0.61 eV at 300 K. The two states' parabolas cross 0.84 eV up, which is the classical barrier to capture without light. Any error in HSE06's gap passes into these energies. Stiff modes rule the phonons' mean energy, so the Huang–Rhys factor is a lower bound. This isn't the light of a transition within V's own d or f shells, which wasn't calculated. The hole is taken from its band's edge, though by this method it first traps itself in this crystal, by 0.49 eV, which would lower the zero-phonon line by as much. In our tests in GaN, this method's emission peaks were 0.15 to 0.9 eV too low.", "Where V has a partly filled d or f shell, its levels are less sure, since r²SCAN misplaces such a shell. The spin isn't settled, since with four unpaired electrons the charge of +1 lies only about 0.14 eV higher than with two; and with five unpaired electrons the charge of 0 lies only about 0.01 eV higher than with one; and with two unpaired electrons the charge of −1 lies only about 0.04 eV higher than with four. At a charge of +5 the correction for the cell's size is 3.1 eV. It takes the charge as a point, and hasn't been tested here at so high a charge, so what rests on that state is less sure than usual.", "O₂ is taken as no richer than at 1000 K and 1 bar, and all else is at 0 K. With the Fermi level less than 2.47 eV above the valence-band top its energy is below zero, so it would form until it had pushed the Fermi level back.", "The size correction reaches 3.1 eV, so the energy at a charge of +5 and +4 is less sure. By this method, the last electron at a charge of −1 is bound hardly more deeply, if at all, than one that traps itself in the perfect crystal, which gains 0.87 eV with its self-interaction avoided. So it may belong or pass to the host, and that charge may not be stable. Its structure at a charge of 0 and −1 isn't described here, and may differ by bonds that are broken or made. Only its likeliest places were calculated, so a lower one may have been missed. Only the nearest neighbours are listed, so longer bonds may be left out. In such a compound of V, HSE06's gap may be too wide as well as too narrow, and the levels' depths err with it. The edges' error also passes into the formation energies of charged states, and of those with a shallow or localised carrier.", "The remaining notes are on the crystal's structure and ground state.", "The crystal lies 10 meV per atom above another structure of this formula, one from the Materials Project in space group I4_1/amd."]}, "run_times": {"this_property": ["Our DFT code, r²SCAN single point (24 atoms, 36 k-points): 26 s on 4 vCPUs (Intel Xeon).", "Our DFT code, HSE06 single point with band energies (24 atoms, 20 k-points, bands at 3 k-points): 2.5 min on 16 vCPUs (AMD EPYC).", "Our DFT code, r²SCAN single point with band energies (24 atoms, 60 k-points, bands at 4 k-points): 11 s on 16 vCPUs (AMD EPYC).", "Our DFT code, r²SCAN DFPT Γ-point phonons, permittivity and Born charges with their ground state (24 atoms, 36 k-points, further k-points of its own for the field's response): 1.7 min on 16 vCPUs (AMD EPYC).", "pydefect, finite-size charge corrections, 45 runs: 2 to 4 s each on 4 vCPUs, summing to 1.8 min.", "Our DFT code, r²SCAN single point, 8 runs (1 k-point): from 49 s (73 atoms, charged cell) to 3.7 min (73 atoms, spin-polarised) on 4 vCPUs (Intel Xeon), summing to 17 min.", "Its runs, timed or not, include those on the perfect crystal, and any on an element, but not those behind its hull of competing phases."]}}